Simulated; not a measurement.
{"formula": "Hf3SnO8", "space_group": "P2", "property": "point defect", "of": {"defect": "O vacancy", "site": ["O", "2e", 0.231, 0.9239, 0.329]}, "method": {"name": "HSE06 supercell at one k-point, with the atoms held where r²SCAN left them after a search in PBEsol, and corrected for its size", "program": "VASP 6.6.1, with our DFT code for the band gap and the permittivities, and pydefect 0.10.1 for the correction", "known_error": "Seven anion vacancies' levels were 0.5 eV from measured ones on average."}, "notes": ["VASP then ran HSE06 on three of the defect's structures and on the perfect cell, with the atoms held. Those are the states that were stable in r²SCAN or might become so, and the hybrid hasn't tested any other charge. The valence-band top is the perfect cell's highest level, moved by r²SCAN's step from its k-point to the true top, and the gap of 5.5 eV is HSE06's by our DFT code. These values leave out spin–orbit coupling, which hardly changes the ground state's gap.", "The remaining notes are on the crystal's structure and ground state.", "The gap in r²SCAN is typically 20 to 30% too narrow, by our tests."], "caution": "Some of these results are doubtful; see the notes after them.", "structure": {"cell": {"a": 4.882, "b": 5.728, "c": 5.217, "beta": 90.51}, "sites": [["Hf", "1a", 0, 0, 0], ["Hf", "1b", 0, 0.6424, 0.5], ["Hf", "1c", 0.5, 0.4998, 0], ["Sn", "1d", 0.5, 0.1474, 0.5], ["O", "2e", 0.2208, 0.7115, 0.83], ["O", "2e", 0.231, 0.9239, 0.329], ["O", "2e", 0.2729, 0.4225, 0.3251], ["O", "2e", 0.2752, 0.2105, 0.8249]], "relaxed_in": "r²SCAN", "starting_structure": "a calculated one from the Materials Project"}, "values": {"host_band_gap_eV": 5.51, "stable_charges": [2, 0], "further_charges_may_be_stable": true, "transition_levels": [{"charges": "+2/0", "above_valence_band_eV": 2.84, "below_conduction_band_eV": 2.67}]}, "ground_state": {"method": "r²SCAN", "program": "our DFT code", "energy_above_hull_meV_per_atom": 34, "magnetic_order": "none"}, "notes_on_the_results": {"notes": ["Charges from +2 to 0 were calculated, in a supercell of 96 atoms whose images lie 11.3 Å apart. There, at one mean-value k-point, away from Γ, VASP relaxed eight defect structures with PBEsol, and then, with r²SCAN, the best at each charge that the defect held. A relaxation stops, often at its first step in the second functional, once it is predicted to gain under 4 meV more in the first or 8 meV in the second, and that gain is counted. One that runs out of steps may have up to 50 meV left. The size correction (after Kumagai and Oba) uses a static permittivity of 17 to 21 by axis. Of three sites it is on the one that is lowest at a charge of +2, by 0.01 and 0.28 eV in PBEsol. Its other charges were started only there, and on another site its levels may differ. Of the four sites that O has, only three were calculated.", "As the Fermi level rises through the gap, the defect's charge goes from +2 to 0. (+2/0) lies 2.84 eV above the valence-band top and 2.67 eV below the conduction-band bottom. It takes more than one electron at once, but there the charge +1 lies 0.08 eV higher, so near that a negative U isn't shown. No negative state was found to be stable in the gap.", "Counting from the valence-band top, the study from r²SCAN's energies, in the same gap, has (+2/0) at 2.77 eV.", "At a charge of +2, its nearest Sn (at first 2.03 Å away) moves about 0.3 Å outwards, and its 2 nearest Hf (at first 2.09 to 2.16 Å away) move about 0.25 Å outwards. At a charge of 0, its nearest Sn (at first 2.03 Å away) moves about 0.35 Å inwards, and its 2 nearest Hf (at first 2.09 to 2.16 Å away) move about 0.15 Å outwards.", "No run was made at a negative charge, since the search stops where PBEsol shows no level of the defect's own for more electrons, so such a state isn't ruled out.", "HSE06 often makes so wide a gap too narrow, by a few tenths of an eV or, in the widest, by over 2 eV, so levels may lie further from one edge or both than is given, and one just inside the true gap may be missed."]}, "run_times": {"this_property": ["Our DFT code, r²SCAN single point (12 atoms, 72 k-points): 16 s on 4 vCPUs (Intel Xeon Platinum 8488C).", "Our DFT code, HSE06 single point with band energies (12 atoms, 36 k-points, bands at 2 k-points): 48 s on 16 vCPUs (AMD EPYC).", "Our DFT code, r²SCAN single point with band energies (12 atoms, 128 k-points, bands at 4 k-points): 18 s on 4 vCPUs (Intel Xeon 6975P-C).", "Our DFT code, r²SCAN DFPT Γ-point phonons, permittivity and Born charges with their ground state (12 atoms, 72 k-points, further k-points of its own for the field's response): 28 s on 16 vCPUs (AMD EPYC).", "pydefect, finite-size charge corrections, 10 runs: 2 s each on 4 vCPUs, summing to 20 s.", "Its runs, timed or not, include those on the perfect crystal, and the semilocal search for the defect's structures."]}}